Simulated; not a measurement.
{"formula": "SrSI", "space_group": "C2/m", "property": "relaxed structure and formation energy", "method": {"name": "r²SCAN+rVV10", "program": "dft", "known_error": "On layered crystals in our tests, it missed measured formation enthalpies by 0.08 eV per atom and volumes by 1.9% on average. Its competing phases and elements may have used any of our builds. Put on one zero, their energies agreed within 0.13 meV per atom in nine of ten, but about one magnetic run in fifty ended in another state."}, "notes": ["A learned potential took the relaxation's first steps, and DFT finished it. No distortion of lower symmetry was looked for, except any that an order of spins or orbitals brings, so the crystal may be unstable against one.", "The values with spin–orbit coupling rest on a further run, with no atom moved. All the others leave it out.", "The hull is built from a list of measured and predicted phases of these elements, in the same method. Most of those were relaxed by a learned potential and then loosely by DFT, which in a few left the potential's cell as it was.", "Our list of phases has no other structure of this formula, so none was compared.", "The gap in r²SCAN+rVV10 is typically 20 to 30% too narrow, by our tests."], "values": {"formation_energy_eV_per_atom": -1.768, "energy_above_hull_meV_per_atom": 34, "cohesive_energy_eV_per_atom": 3.93, "band_gap_eV": 2.92, "gap_is_direct": false, "least_direct_gap_eV": 2.95, "density_g_per_cm3": 3.84, "volume_Å3_per_atom": 35.56, "magnetic_order": "none", "formation_energy_with_spin_orbit_eV_per_atom": -1.759, "band_gap_with_spin_orbit_eV": 2.88, "least_direct_gap_with_spin_orbit_eV": 2.93, "dimensions_of_bonding": 2, "is_polar": false, "nearest_neighbours_Å": {"S–S": 2.13, "Sr–S": 3.0, "Sr–I": 3.3}, "neighbours": {"Sr": "4 S (1 at 3.00, 2 at 3.03 and 1 at 3.06 Å) and 3 I at 3.30 Å", "S": "1 S at 2.13 Å and 4 Sr (1 at 3.00, 2 at 3.03 and 1 at 3.06 Å)", "I": "3 Sr at 3.30 Å"}, "lowest_mixture_of_other_formulas": [{"formula": "SrI2", "space_group": "Pnma", "share_of_atoms": 0.5, "formation_energy_eV_per_atom": -1.944, "structure_is_from": "the Materials Project"}, {"formula": "SrS", "space_group": "Fm-3m", "share_of_atoms": 0.333, "formation_energy_eV_per_atom": -2.489, "structure_is_from": "the Materials Project"}, {"formula": "S", "share_of_atoms": 0.167}], "energy_above_that_mixture_meV_per_atom": 34}, "structure": {"cell": {"a": 7.777, "b": 5.173, "c": 10.979, "beta": 104.99}, "sites": [["Sr", "4i", 0.1665, 0, 0.3176], ["S", "4i", 0.4376, 0, 0.5757], ["I", "4i", 0.254, 0, 0.8465]], "relaxed_in": "r²SCAN+rVV10", "before_relaxation": {"source": "a calculated one from the Alexandria database", "space_group": "C2/m", "cell": {"a": 7.952, "b": 5.223, "c": 11.713, "beta": 105.1}, "sites": [["Sr", "4i", 0.1687, 0, 0.3296], ["S", "4i", 0.4383, 0, 0.571], ["I", "4i", 0.2495, 0, 0.8241]]}}, "notes_on_the_results": {"notes": ["Through its 4 S and 3 I, Sr shares edges with 9 Sr.", "The strongest bonds, judged by their lengths, form layers, and the shortest contact between those is I–I at 4.26 Å.", "The formation energy is relative to fcc Sr (ferromagnetic in r²SCAN+rVV10, unlike the real metal; the moments lower that metal by about 8 meV per Sr atom), orthorhombic S₈ and solid I₂.", "No moments survive from a start with parallel spins.", "The band gap is indirect, from the zone-boundary point k = (0.5, 0.5, −0.5) to the zone-boundary point k = (1, 0, −0.5). The least direct gap lies at the zone-boundary point k = (1, 0, −0.5). Here k is in the reciprocal axes of the conventional cell."]}, "run_times": {"relaxation_and_ground_state": ["The learned potential PET-MAD, first guess at the structure, which DFT may not use (6 atoms): 16 s on 4 vCPUs (AMD EPYC).", "r²SCAN+rVV10 single point, 2 runs (6 atoms): 12 s (36 k-points, spin-polarised) and 12 s (32 k-points) on 4 vCPUs.", "r²SCAN+rVV10 relaxation (6 atoms, 36 k-points, 8 steps): 4 s on one H100 GPU.", "r²SCAN+rVV10 relaxation (6 atoms, 192 k-points, 2 steps): 7 s on 16 vCPUs (AMD EPYC).", "r²SCAN+rVV10 single point with band energies, 2 runs (6 atoms, 42 k-points): 5 s (bands at 15 k-points) and 15 s (bands at 107 k-points) on 4 vCPUs.", "r²SCAN+rVV10 single point with band energies (6 atoms, 42 k-points, bands at 25 k-points): 6 s on 16 vCPUs (Intel Xeon).", "r²SCAN+rVV10+SOC single point with band energies (6 atoms, 32 k-points, bands at 10 k-points): 10 s on 4 vCPUs (Intel Xeon 6975P-C).", "Together these used 8.1 vCPU-minutes and 4 s of an H100."]}}